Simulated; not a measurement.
{"formula": "ThS2", "space_group": "Pnma", "property": "a structure, formation energy and energy above competing phases from up to four learned potentials", "method": {"name": "a look by learned potentials, starting from the crystal as relaxed in r²SCAN", "program": "UPET 0.3.1; MACE 0.3.16; ASE 3.30", "run_in": "the learned potential PET-MAD", "as_run": ["Learned potentials relaxed the crystal again, with its symmetry kept, so the structure and all values here come from their relaxations and not from DFT's. They give no moments and no gap. This is PET-MAD's structure."], "in_general": "Up to four learned potentials, and not DFT, relax the crystal, its elements and its likeliest competing phases: PET-MAD 1.6 and PET-OMATPES, which learned r²SCAN, and PET-OMat and MACE-MPA-0, which learned PBE. The first that suits it gives the values. None has dispersion or tells magnetic orders apart. For nine in ten dense, nonmagnetic crystals, volume was within 1% of r²SCAN's, and energy above competing phases within 25 meV per atom. ASE relaxes each structure, and our own scripts compare their energies. A gas is taken as a solid, with a fixed correction to r²SCAN's gas in the potentials that learned that functional."}, "notes": ["potential | learned from | space group | volume (Å³ per atom) | formation energy (eV per atom) | height above the lowest mixture (meV per atom) | height above the formula's lowest other listed structure (meV per atom)", "Fixed settings of the potentials' relaxations of a crystal and its competing phases, unless a run says otherwise: BFGS moves the atoms and the cell together, in steps of up to 0.15 Å, until the forces are under 0.003 eV/Å or ten energies in a row lie within 0.04 meV per atom. It stops after 300 steps, or fewer in a cell of over 20 atoms, and has then settled only if its energy moved by under 2 meV per atom in the last fifth of those steps."], "structure": {"cell": {"a": 7.287, "b": 4.31, "c": 8.648}, "sites": [["Th", "4c", 0.2499, 0.25, 0.1163], ["S", "4c", 0.3605, 0.25, 0.4287], ["S", "4c", 0.4729, 0.25, 0.8354]], "relaxed_in": "r²SCAN", "starting_structure": "a measured one from the Crystallography Open Database"}, "values": {"volume_in_a_learned_potential_at_its_own_relaxed_structure_in_Å³_per_atom": 22.25, "formation_energy_in_a_learned_potential_at_its_own_relaxed_structures_in_eV_per_atom": -2.337, "energy_above_competing_phases_in_a_learned_potential_at_its_own_relaxed_structures_in_meV_per_atom": -143}, "notes_on_the_results": {"notes": ["Learned potentials relaxed the crystal again, with its symmetry kept, so the structure and all values here come from their relaxations and not from DFT's. They give no moments and no gap. This is PET-MAD's structure.", "Relaxed ThS₂: space group Pnma, 12 atoms in the primitive cell, 22.25 Å³ per atom, 7.37 g/cm³", "{\"group\": \"Pnma\", \"cell\": {\"a\": 7.288, \"b\": 4.213, \"c\": 8.697}, \"sites\": [[\"Th\", \"4c\", 0.2453, 0.25, 0.1244], [\"S\", \"4c\", 0.359, 0.25, 0.4317], [\"S\", \"4c\", 0.4705, 0.25, 0.8335]]}", "Neighbours: Th has 9 S at 2.80 to 3.20 Å. S1 has 4 Th (3 at 2.80 and 1 at 2.86 Å). S2 has 5 Th (2 at 2.98, 1 at 3.02 and 2 at 3.20 Å).", "PET-MAD | r²SCAN | Pnma | 22.25 | −2.337 | −143 | −9", "PET-OMATPES | r²SCAN | Pnma | 22.59 | −2.295 | −140 | 2", "PET-OMat | PBE | Pnma | 22.55 | −1.984 | −119 | 25", "MACE-MPA-0 | PBE | Pnma | 22.39 | −1.995 | −120 | 16", "Each potential's energies are on its own scale. It relaxed the elements too, and the listed phases that were likeliest to compete: 2 compounds of other formulas and 2 other structures of this formula. In PET-MAD the energy above these competing phases is −143 meV per atom, which is the height above the mixture.", "In each potential, the lowest mixture is 58% Th₇S₁₂ (from the Materials Project, space group P-6) and 42% Th₂S₅ (from the Materials Project, space group Pbcn), by atoms. In PET-MAD, the formula's lowest other listed structure is ThS₂ (structure by analogy, space group P-62m). In PET-OMATPES, PET-OMat and MACE-MPA-0, it is ThS₂ (from Alexandria, space group Fm-3m).", "Relaxing the crystal took 16 steps in PET-MAD, 13 steps in PET-OMATPES (from PET-MAD's result), 9 steps in PET-OMat and 15 steps in MACE-MPA-0."]}, "run_times": {"this_calculation": ["The learned potentials MACE-MPA-0, PET-MAD, PET-OMat and PET-OMATPES, relaxation in each, 9 runs: from 16 s (12 atoms) to 1.9 min (32 atoms) on 4 vCPUs, summing to 5.5 min."]}}